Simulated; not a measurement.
{"material": "amorphous SiO₂/largely crystalline HfO₂ with an oxide layer of 75% Sc and 25% C", "family": "dipole layers between amorphous silica and largely crystalline hafnia", "design": {"dopant": "Sc", "codopant": "C", "share": 25}, "added_cations_1e14_per_cm2": {"C": 1.81, "Sc": 5.44}, "method": "Learned potentials made this structure. NEP89 quenched the two films, and PET-MAD relaxed them, and then, with every mass set to 25 u, melted the middle of the stack at 5000 K, held it at 3200 K for 4.5 ps, cooled it to 1400 K in 9 ps and then to 100 K, and relaxed it. r²SCAN at 500 eV (PAW, Γ point, dipole correction) then relaxed it for up to 12 steps, towards 0.12 eV/Å. Atoms tagged 0 stayed where the potentials put them, and those tagged 2 moved as one body. The undoped stacks' and crystalline oxides' values were calculated beforehand in the DFT code, with the same PAW files. A threshold shift is the vacuum step of a blank, which is the same stack with a layer of HfO₂, less this stack's. In trials with C alone, no chain of bonds joined the silica to the hafnia in 12 of 16 cells. The shift of such a cell is that of two separate faces with the oxide between them, and not of a bonded gate stack. About half of the carbon was free CO₂.", "check_against_measurements": "This method missed its check: for six elements, differences between mean shifts were 0.32 V off, where 0.25 was allowed and predicting no change gives 0.44. That supports a large change's direction, and not its size. The other quantities are unchecked. No measured shift was compared for C. Measured with Sc alone, in other stacks: −0.05 V for a whole film of its oxide, with fixed charge taken out (Adachi et al., ECS Transactions 11(4), 157, 2007).", "limits": "There is no silicon channel, gate metal or fixed charge, and the layer was put at the interface by hand. The potentials have no explicit long-range electrostatics. PET-MAD's energies favour large dipoles more than r²SCAN's do, so it probably exaggerates differences between layers. The slab's free faces can set its gap. The melt's height is fixed by an assumed volume for each oxide, which the added thickness mostly repeats.", "note": "This is one small glass. Its step scatters from glass to glass by 0.6 to 1.2 V, depending on the layer, so only the mean of many is a prediction. A state's shares are as the DFT code divides it among the atoms, and another division would give other shares.", "zero_of_the_shifts": "The blank only adds HfO₂ to HfO₂, which should shift nothing, yet its vacuum step lies 0.26 ± 0.05 V from that of the stack with no layer, for an unknown cause. So the zero of these shifts is unsure by about that much, and those from the blank were mostly more negative than the measured ones. This layer's mean shift is negative from the blank and positive from the stack with no layer, so the calculation doesn't show which way it moves a threshold.", "threshold_shift_of_all_cells_V": {"mean": -0.112, "standard_error": 0.085, "cells": 128, "mean_from_the_stack_with_no_layer": 0.152}, "r2SCAN": {"vacuum_step_hafnia_less_silica_eV": -2.76, "slab_gap_eV": 2.848, "highest_filled_state_shares": {"Si": 0.04, "O": 0.96, "Hf": 0.0, "Sc": 0.0, "C": 0.0}, "lowest_empty_state_shares": {"Si": 0.0, "O": 0.46, "Hf": 0.53, "Sc": 0.01, "C": 0.0}, "threshold_shift_V": 1.6, "largest_force_left_eV_per_angstrom": 0.103, "dopants": {"C": {"effective_coordination_number": 2.96, "oxygen_bond_angstrom": 1.282, "share_of_its_oxygens_on_Si": 0.0, "share_of_its_oxygens_on_Hf": 0.5}, "Sc": {"effective_coordination_number": 4.61, "oxygen_bond_angstrom": 2.049, "share_of_its_oxygens_on_Si": 0.21, "share_of_its_oxygens_on_Hf": 0.71}}, "Si_O_Si_bridges": 42, "oxygens_on_one_Si": 12, "O_O_bonds": 0}, "structure_from_the_learned_potentials": {"cell_angstrom": [10.5, 10.5, 29.0], "elements": "Si Si O O Si O Si O Si Si O O O O O O Si O O Si O O Si O O O O O Si O O O O Si O O Si Si O O Si O Si Si O O Si Si O O O O O O Si O O O O O O O Si O O Si O Si Si O O Si O O O O O O Hf O Hf O O O Hf O O O O O O O Hf O O Hf O O O Hf O Hf Hf Hf Hf O Hf O Hf Hf O Hf O O O O O Hf O O Hf Hf O O Hf Hf O O O O O O O O O Hf Hf O O O Hf O Hf Hf Sc Sc O O O O O Sc O O O Sc O Sc C O O O O Sc C", "tags": "010100001110000111011110010011111110011000011100010101100011100111101110222111122111211111221222111121221221211221212112212121111211122211211112111111111111111111111", "positions_angstrom": [[4.026, 0.804, 5.974], [6.659, 2.416, 14.322], [7.85, 9.579, 5.128], [7.301, 0.969, 14.821], [6.425, 9.243, 5.885], [7.815, 1.216, 8.341], [9.622, 6.257, 5.803], [5.628, 2.714, 8.621], [2.561, 7.815, 9.158], [2.662, 2.353, 10.707], [2.125, 6.112, 12.712], [0.784, 2.546, 5.283], [5.471, 4.987, 5.334], [0.204, 5.222, 5.102], [9.85, 6.064, 7.421], [4.12, 7.391, 8.58], [6.934, 2.098, 9.384], [2.127, 9.373, 8.774], [6.724, 6.075, 7.395], [5.64, 6.646, 8.688], [10.226, 4.544, 9.537], [3.597, 3.471, 10.015], [8.943, 4.377, 10.582], [9.876, 7.841, 5.456], [8.093, 5.905, 5.293], [5.304, 10.071, 12.63], [2.8, 4.302, 5.222], [1.184, 4.244, 7.295], [7.256, 7.011, 11.063], [6.192, 1.12, 10.462], [1.555, 6.514, 8.748], [1.92, 1.626, 9.447], [5.988, 2.047, 12.893], [4.658, 3.961, 8.921], [5.378, 5.266, 9.515], [3.598, 0.368, 7.507], [8.024, 10.09, 8.251], [2.168, 7.66, 12.384], [6.533, 7.566, 9.687], [4.524, 2.376, 5.818], [1.084, 0.961, 5.586], [5.212, 10.276, 5.501], [9.383, 9.387, 5.697], [8.689, 9.604, 11.297], [9.604, 4.241, 12.027], [3.387, 1.138, 11.506], [1.238, 4.073, 5.683], [2.177, 0.593, 8.296], [4.113, 4.438, 7.474], [7.86, 3.439, 14.186], [6.049, 7.687, 5.487], [2.478, 7.873, 10.8], [2.629, 0.649, 5.105], [8.447, 9.683, 9.725], [8.771, 0.493, 15.338], [6.734, 9.429, 7.487], [9.28, 9.691, 7.303], [1.032, 0.646, 7.174], [7.954, 3.156, 10.082], [1.684, 3.056, 11.71], [0.81, 8.302, 13.076], [10.432, 10.447, 5.004], [4.257, 4.004, 5.917], [7.777, 0.113, 12.164], [6.182, 6.86, 12.239], [0.202, 9.779, 13.257], [10.16, 10.1, 11.763], [0.467, 5.274, 8.315], [6.296, 0.706, 12.013], [8.381, 8.064, 11.639], [9.538, 9.93, 14.393], [6.55, 6.152, 5.8], [5.559, 9.646, 23.184], [8.024, 8.227, 21.841], [3.009, 9.77, 23.297], [8.039, 5.701, 10.562], [3.333, 1.615, 14.615], [1.68, 9.823, 19.609], [1.46, 1.886, 15.33], [0.032, 9.797, 23.34], [9.86, 1.223, 22.987], [4.964, 9.556, 18.525], [0.275, 8.044, 21.228], [2.646, 3.054, 16.633], [9.628, 4.56, 22.854], [3.498, 8.069, 16.05], [1.362, 0.331, 13.742], [1.534, 2.975, 19.585], [0.744, 3.563, 14.421], [0.192, 4.785, 21.117], [3.12, 6.427, 23.225], [8.049, 4.375, 21.67], [6.222, 9.629, 16.602], [0.624, 2.886, 23.134], [8.493, 6.253, 23.315], [6.78, 9.831, 21.614], [3.339, 7.677, 18.716], [6.384, 8.742, 14.928], [5.511, 4.715, 21.186], [10.274, 4.369, 18.965], [5.588, 1.171, 21.378], [5.252, 7.543, 19.051], [4.264, 8.109, 22.735], [1.954, 2.882, 21.608], [9.442, 3.945, 15.194], [2.776, 8.136, 21.321], [1.665, 9.833, 21.691], [6.967, 6.38, 19.777], [4.316, 0.923, 22.988], [8.183, 1.067, 18.554], [1.557, 5.43, 18.701], [9.686, 7.902, 22.892], [0.433, 6.313, 23.196], [5.448, 8.19, 21.031], [2.854, 4.674, 21.38], [4.729, 3.053, 18.501], [5.841, 1.613, 23.996], [0.994, 1.15, 18.853], [6.986, 2.392, 19.651], [8.711, 2.833, 23.696], [6.99, 6.201, 21.797], [5.212, 1.07, 19.291], [8.099, 0.743, 22.266], [6.656, 7.906, 17.603], [4.383, 4.81, 22.889], [6.291, 4.285, 19.299], [8.115, 4.542, 18.444], [9.423, 7.399, 16.173], [1.31, 0.658, 16.934], [3.54, 2.887, 23.058], [8.315, 10.352, 16.78], [3.322, 0.934, 18.488], [2.778, 5.964, 16.337], [5.612, 6.639, 23.171], [2.794, 1.018, 21.466], [1.747, 6.337, 21.626], [4.341, 1.914, 16.523], [7.054, 10.304, 19.685], [6.072, 4.166, 23.676], [3.305, 8.612, 13.142], [3.441, 0.202, 13.177], [9.888, 5.957, 14.52], [2.974, 9.387, 17.722], [6.901, 2.68, 22.756], [0.874, 6.521, 17.069], [0.947, 4.543, 12.624], [10.33, 4.604, 16.927], [4.385, 6.443, 14.855], [4.316, 10.404, 16.203], [9.821, 6.676, 18.743], [9.744, 10.381, 19.06], [5.291, 7.918, 13.577], [6.232, 1.141, 17.503], [9.714, 1.828, 15.549], [8.074, 5.705, 15.754], [3.214, 4.566, 17.96], [4.986, 5.568, 18.319], [0.033, 8.584, 19.129], [3.585, 6.832, 15.732], [0.344, 1.078, 21.3], [1.103, 8.42, 17.492], [9.765, 2.379, 18.604], [5.603, 2.919, 15.414], [8.068, 6.471, 17.82], [9.104, 6.429, 15.422]]}, "structure_after_r2SCAN": {"cell_angstrom": [10.5, 10.5, 29.0], "elements": "Si Si O O Si O Si O Si Si O O O O O O Si O O Si O O Si O O O O O Si O O O O Si O O Si Si O O Si O Si Si O O Si Si O O O O O O Si O O O O O O O Si O O Si O Si Si O O Si O O O O O O Hf O Hf O O O Hf O O O O O O O Hf O O Hf O O O Hf O Hf Hf Hf Hf O Hf O Hf Hf O Hf O O O O O Hf O O Hf Hf O O Hf Hf O O O O O O O O O Hf Hf O O O Hf O Hf Hf Sc Sc O O O O O Sc O O O Sc O Sc C O O O O Sc C", "tags": "010100001110000111011110010011111110011000011100010101100011100111101110222111122111211111221222111121221221211221212112212121111211122211211112111111111111111111111", "positions_angstrom": [[4.026, 0.804, 5.974], [6.844, 2.031, 14.426], [7.85, 9.579, 5.128], [7.494, 0.56, 14.859], [6.425, 9.243, 5.885], [7.815, 1.216, 8.341], [9.622, 6.257, 5.803], [5.628, 2.714, 8.621], [2.598, 7.79, 9.099], [2.737, 2.263, 10.709], [2.304, 5.854, 12.603], [0.784, 2.546, 5.283], [5.471, 4.987, 5.334], [0.204, 5.222, 5.102], [9.85, 6.064, 7.421], [4.15, 7.376, 8.512], [6.942, 2.101, 9.381], [2.148, 9.359, 8.784], [6.724, 6.075, 7.395], [5.652, 6.623, 8.667], [10.29, 4.496, 9.539], [3.607, 3.438, 10.026], [9.014, 4.313, 10.576], [9.876, 7.841, 5.456], [8.093, 5.905, 5.293], [5.479, 9.844, 12.507], [2.8, 4.302, 5.222], [1.184, 4.244, 7.295], [7.297, 6.919, 11.02], [6.249, 1.111, 10.485], [1.565, 6.509, 8.722], [1.92, 1.602, 9.465], [6.082, 1.789, 13.022], [4.652, 3.954, 8.922], [5.374, 5.257, 9.515], [3.598, 0.368, 7.507], [8.024, 10.09, 8.251], [2.329, 7.405, 12.293], [6.555, 7.516, 9.685], [4.524, 2.376, 5.818], [1.084, 0.961, 5.586], [5.212, 10.276, 5.501], [9.383, 9.387, 5.697], [8.761, 9.512, 11.258], [9.683, 4.118, 12.016], [3.52, 1.019, 11.422], [1.238, 4.073, 5.683], [2.177, 0.593, 8.296], [4.113, 4.438, 7.474], [8.077, 3.014, 14.27], [6.049, 7.687, 5.487], [2.604, 7.774, 10.748], [2.629, 0.649, 5.105], [8.45, 9.625, 9.707], [8.98, 0.076, 15.303], [6.734, 9.429, 7.487], [9.28, 9.691, 7.303], [1.032, 0.646, 7.174], [7.974, 3.142, 10.08], [1.776, 2.872, 11.788], [0.956, 8.02, 12.962], [10.432, 10.447, 5.004], [4.257, 4.004, 5.917], [7.952, 0.11, 12.126], [6.23, 6.607, 12.172], [0.357, 9.494, 13.133], [10.286, 9.872, 11.672], [0.467, 5.274, 8.315], [6.424, 0.576, 11.986], [8.338, 8.018, 11.658], [9.71, 9.574, 14.284], [6.55, 6.152, 5.8], [5.994, 9.02, 23.152], [8.46, 7.601, 21.81], [3.444, 9.144, 23.266], [8.175, 5.678, 10.525], [3.601, 1.037, 14.645], [2.073, 9.213, 19.579], [1.709, 1.438, 15.293], [0.467, 9.172, 23.309], [10.296, 0.598, 22.956], [5.306, 8.96, 18.577], [0.707, 7.416, 21.206], [2.935, 2.519, 16.646], [10.063, 3.935, 22.823], [3.836, 7.482, 15.974], [1.523, 0.041, 13.62], [1.921, 2.362, 19.579], [0.955, 3.106, 14.396], [0.616, 4.184, 21.093], [3.555, 5.802, 23.193], [8.484, 3.749, 21.639], [6.564, 9.06, 16.58], [1.059, 2.26, 23.102], [8.928, 5.627, 23.284], [7.215, 9.206, 21.583], [3.748, 7.02, 18.649], [6.693, 8.278, 14.868], [5.942, 4.099, 21.16], [10.661, 3.777, 18.954], [6.023, 0.545, 21.347], [5.658, 6.946, 19.026], [4.699, 7.484, 22.704], [2.389, 2.256, 21.577], [9.696, 3.468, 15.231], [3.212, 7.511, 21.29], [2.1, 9.207, 21.659], [7.38, 5.774, 19.747], [4.751, 0.298, 22.956], [8.553, 0.474, 18.527], [1.954, 4.834, 18.683], [10.121, 7.276, 22.861], [0.868, 5.687, 23.165], [5.872, 7.566, 21.013], [3.289, 4.049, 21.349], [5.053, 2.461, 18.567], [6.276, 0.988, 23.964], [1.368, 0.556, 18.805], [7.369, 1.786, 19.636], [9.146, 2.207, 23.665], [7.425, 5.576, 21.766], [5.564, 0.465, 19.28], [8.534, 0.117, 22.235], [7.022, 7.325, 17.565], [4.818, 4.185, 22.858], [6.671, 3.667, 19.253], [8.48, 3.939, 18.367], [9.818, 6.908, 16.225], [1.588, 0.164, 16.867], [3.975, 2.262, 23.027], [8.621, 9.826, 16.717], [3.661, 0.341, 18.428], [3.142, 5.367, 16.275], [6.047, 6.014, 23.14], [3.229, 0.393, 21.435], [2.182, 5.711, 21.595], [4.572, 1.289, 16.542], [7.452, 9.689, 19.655], [6.507, 3.54, 23.644], [3.472, 8.319, 13.1], [3.601, -0.098, 12.985], [10.305, 5.499, 14.552], [3.352, 8.746, 17.697], [7.336, 2.054, 22.725], [1.265, 5.924, 17.052], [1.019, 4.352, 12.682], [10.681, 4.078, 16.935], [4.665, 5.882, 14.715], [4.644, 9.785, 16.231], [10.206, 6.073, 18.761], [10.12, 9.781, 19.01], [5.425, 7.574, 13.583], [6.548, 0.55, 17.516], [9.936, 1.384, 15.602], [8.446, 5.262, 15.72], [3.619, 3.998, 17.931], [5.407, 4.971, 18.281], [0.41, 7.985, 19.118], [3.911, 6.243, 15.638], [0.774, 0.45, 21.277], [1.486, 7.824, 17.489], [10.132, 1.798, 18.624], [5.841, 2.463, 15.6], [8.451, 5.891, 17.816], [9.5, 5.974, 15.432]]}, "run_times": ["melt and quench of 2 cells with the learned potential PET-MAD, 64 runs (165 atoms): 2,082 to 5,912 s each on 4 vCPUs (AMD EPYC, Intel Xeon).", "r²SCAN relaxation, 128 runs (165 atoms): 123 to 1,053 s each on 16 vCPUs (AMD EPYC, Intel Xeon).", "HSE06 single point, 4 runs (165 atoms): 531 to 640 s each on 16 vCPUs (AMD EPYC, Intel Xeon)."]}